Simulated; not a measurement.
{"formula": "Fe3Co", "space_group": "R-3m", "property": "plasma frequency and Fermi velocity", "method": {"name": "r²SCAN", "program": "The DFT code and BoltzTraP2 26.3.1", "known_error": "In our tests on 28 metals, its plasma frequencies missed the measured ones by 13% in the median and were mostly too high, most of all in the magnets Fe and FeSn, at 1.7 and 2.6 times the measured."}, "notes": ["BoltzTraP2 interpolated the bands from 485 irreducible k-points. The sums over the Fermi surface are at 300 K, without spin–orbit coupling. The plasma frequency is Drude's, unscreened. All electrons are taken to have one mean free path λ, which isn't calculated. Correlations that make electrons heavier are left out.", "These are the figures of the magnetic order that is given, and can change much with that order.", "The remaining notes are on the crystal's structure and ground state.", "r²SCAN puts the magnetic metals Cr, Fe and Co too low in energy beside many of their compounds, so one that has been made can seem unstable, most of all where that element is among its competing phases.", "r²SCAN can give a metal moments that are too large, or that the real one lacks, and can choose the wrong order."], "caution": "The crystal's structure or ground state is in some doubt; see the notes after the results.", "structure": {"cell": {"a": 8.02, "c": 2.472}, "sites": [["Fe", "9d", 0.5, 0, 0.5], ["Co", "3b", 0, 0, 0.5]], "relaxed_in": "r²SCAN", "starting_structure": "a calculated one from the Alexandria database"}, "values": {"plasma_frequency_eV": 6.43, "rms_fermi_velocity_1e5_m_per_s": 7.53, "resistivity_times_mean_free_path_1e-16_ohm_m2": 10.6, "lowest_plasma_frequency_eV": 6.39, "highest_plasma_frequency_eV": 6.53, "resistivity_times_mean_free_path_along_best_axis_1e-16_ohm_m2": 9.37, "resistivity_times_mean_free_path_along_worst_axis_1e-16_ohm_m2": 11.3, "spin_polarisation_of_current_percent": 68}, "ground_state": {"method": "r²SCAN", "program": "dft", "energy_above_hull_meV_per_atom": 29, "magnetic_order": "ferromagnetic"}, "notes_on_the_results": {"notes": ["The plasma frequency is 6.39 eV in the ab plane and 6.53 along c, with a root mean square of 6.43.", "The resistivity times λ is 11.3 × 10⁻¹⁶ Ω m² in the ab plane and 9.37 along c, with a harmonic mean of 10.6.", "The mean plasma frequency is 5.90 eV for the majority spin and 2.56 eV for the minority spin, which add in squares. In these sums the two spins have 0.13 and 0.19 states per eV and atom, with root-mean-square velocities of 10.9 and 3.88 × 10⁵ m/s. With one relaxation time, the current's spin polarisation is 68%, in favour of the majority spin.", "The remaining notes are on the crystal's structure and ground state.", "Another structure of this formula, one from the Materials Project in space group P4/mmm, lies 23 meV per atom below the crystal."]}, "run_times": {"this_property": ["r²SCAN single point with band energies, 3 runs (4 atoms, 5,488 k-points, spin-polarised): from 14 s (bands at 320 k-points) to 18 s (bands at 226 k-points) on 16 vCPUs (AMD EPYC), summing to 47 s.", "BoltzTraP2, band interpolation and Boltzmann transport, 2 runs (4 atoms, 12 bands): 20 s (226 irreducible k-points) and 23 s (485 irreducible k-points) on 4 vCPUs (Intel Xeon).", "Together these used 15 vCPU-minutes."]}}